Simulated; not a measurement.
{"formula": "BaCaGeO4", "space_group": "P2_1/m", "property": "Seebeck coefficient against doping and temperature", "of": {"carriers": "electrons"}, "method": {"name": "Boltzmann equation at a constant relaxation time, on r²SCAN's bands with spin–orbit coupling", "program": "The DFT code and BoltzTraP2 26.3.1", "known_error": "In our only tests with gaps over 1 eV in r²SCAN, on three oxides and TiCoSb, whose gaps reach 2.2 eV, it fell short of all 14 measured coefficients, typically by a third."}, "notes": ["BoltzTraP2 interpolated the bands from 249 k-points that symmetry leaves distinct, and misses further points near the edges by about 1 meV.", "Each mass is that of one parabolic band with as many electrons and the same conductivity or Seebeck coefficient.", "The values without an axis are for grains of all orientations side by side. In so low a symmetry the axes are the conductivity's principal ones, which are found anew at each doping and temperature.", "While one sign of carrier conducts, the coefficient depends on how the relaxation time changes with energy, and not on its length. The second set of values has scattering in proportion to the density of states, which in doped crystals missed measurements by more, nearly always falling short, and sometimes had the wrong sign.", "The highest power factor is sought among the dopings of 10¹⁷ to 10²¹ per cm³ that give the coefficient the carriers' own sign, and leave the Fermi level within 0.5 eV of the gap.", "Doping only moves the Fermi level in the static crystal's bands, which is crude at 10²¹ per cm³. Phonon drag and polarons are left out, and whether the crystal can be so doped or so heated isn't calculated.", "The remaining notes are on the crystal's structure and ground state.", "The gap in r²SCAN is typically 20 to 30% too narrow, by our tests."], "caution": "Some of these results are doubtful; see the notes after them.", "values": {"net_doping_per_cm3": [1e+18, 1e+19, 1e+20, 1e+21], "seebeck_coefficient_microvolt_per_K": {"300 K": [-396, -207, -66, null], "600 K": [-487, -292, -120, null], "900 K": [-542, -345, -162, null]}, "seebeck_coefficient_with_scattering_by_density_of_states_microvolt_per_K": {"300 K": [-346, -163, -40, null], "600 K": [-436, -243, -80, null], "900 K": [-488, -292, -114, null]}, "seebeck_coefficient_by_axis_microvolt_per_K": {"best conducting": {"300 K": [-397, -207, -67, null], "600 K": [-489, -294, -122, null], "900 K": [-544, -348, -165, null]}, "second": {"300 K": [-396, -206, -66, null], "600 K": [-487, -292, -121, null], "900 K": [-542, -346, -164, null]}, "third": {"300 K": [-396, -206, -64, null], "600 K": [-486, -290, -117, null], "900 K": [-538, -341, -157, null]}}, "conductivity_over_relaxation_time_1e18_per_ohm_m_s": {"300 K": [0.059, 0.58, 5.4, null], "600 K": [0.056, 0.56, 5.3, null], "900 K": [0.054, 0.53, 5.1, null]}, "conductivity_over_relaxation_time_by_axis_1e18_per_ohm_m_s": {"best conducting": {"300 K": [0.065, 0.65, 6.2, null], "600 K": [0.063, 0.63, 6.0, null], "900 K": [0.061, 0.61, 5.9, null]}, "second": {"300 K": [0.056, 0.55, 5.2, null], "600 K": [0.053, 0.53, 5.0, null], "900 K": [0.051, 0.51, 4.9, null]}, "third": {"300 K": [0.054, 0.54, 5.0, null], "600 K": [0.052, 0.51, 4.8, null], "900 K": [0.049, 0.49, 4.6, null]}}, "fermi_level_above_the_conduction_band_bottom_eV": {"300 K": [-0.05, 0.02, 0.16, null], "600 K": [-0.16, -0.04, 0.14, null], "900 K": [-0.29, -0.11, 0.12, null]}, "conductivity_mass_in_electron_masses": {"300 K": [0.48, 0.49, 0.52, null], "600 K": [0.5, 0.51, 0.53, null], "900 K": [0.53, 0.53, 0.55, null]}, "seebeck_mass_in_electron_masses": {"300 K": [0.47, 0.47, 0.48, null], "600 K": [0.48, 0.48, 0.49, null], "900 K": [0.48, 0.48, 0.49, null]}, "highest_power_factor_over_relaxation_time_1e10_W_per_m_K2_s": {"300 K": 2.8, "600 K": 7.7, "900 K": 14}, "doping_at_that_power_factor_per_cm3": {"300 K": 3e+19, "600 K": 8e+19, "900 K": 1e+20}, "seebeck_coefficient_at_that_power_factor_microvolt_per_K": {"300 K": -130, "600 K": -135, "900 K": -139}, "gap_of_these_bands_eV": 4.48}, "structure": {"cell": {"a": 5.714, "b": 5.837, "c": 7.109, "beta": 108.07}, "sites": [["Ba", "2e", 0.2133, 0.25, 0.4312], ["Ca", "2e", 0.3042, 0.25, 0.9625], ["Ge", "2e", 0.7536, 0.25, 0.8271], ["O", "2e", 0.9375, 0.25, 0.6685], ["O", "2e", 0.9496, 0.25, 0.0695], ["O", "4f", 0.456, 0.5179, 0.2171]], "relaxed_in": "r²SCAN", "starting_structure": "a calculated one from the Alexandria database"}, "ground_state": {"method": "r²SCAN", "program": "dft", "energy_above_hull_meV_per_atom": 64, "magnetic_order": "none"}, "notes_on_the_results": {"notes": ["The bands have a gap of 4.48 eV, against a gap of 4.48 eV without spin–orbit coupling.", "Within 0.3 eV of their bottom, the conduction bands have minima at Γ (one valley).", "A null Seebeck coefficient at one doping is where the Fermi level would lie over 0.5 eV beyond the gap, which wasn't calculated."]}, "run_times": {"this_property": ["r²SCAN+SOC single point with band energies, 3 runs (14 atoms, 48 k-points): from 12 s (bands at 63 k-points) to 48 s (bands at 183 k-points) on 16 vCPUs, summing to 82 s.", "BoltzTraP2, band interpolation and Boltzmann transport (14 atoms, 13 bands, 249 irreducible k-points): 7 s on 4 vCPUs (Intel Xeon).", "BoltzTraP2, band interpolation and search for valleys (14 atoms, 13 bands, 249 irreducible k-points): 3 s on 4 vCPUs (Intel Xeon).", "Together these used 23 vCPU-minutes."]}}